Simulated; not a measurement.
{"formula": "TaRu3", "space_group": "I4/mmm", "property": "phonon-limited electrical resistivity", "method": {"name": "Harmonic phonons and their coupling to the electrons by linear response in r²SCAN, without spin–orbit coupling, and then the Boltzmann equation, whose result our own script scales to the converged plasma energy", "program": "dft", "known_error": "In our tests it gave 0.35 to 1.6 times the measured resistivities of 37 compounds, and typically 0.85 times."}, "notes": ["Its metals are perfectly ordered here, and a real alloy of them may not be. The resistivity is the ordered model's. Scattering by disorder is left out, and can far outweigh the phonons', so the disordered alloy's may be many times higher.", "The mesh of phonons stands for a supercell 11 Å wide. The electrons' smearing of 0.4 eV, with which the phonons were calculated, can hide a weak charge-density wave. For the sums over the Fermi surface, the phonons and their coupling were interpolated onto a much denser mesh.", "The resistivity that is given without an axis is the inverse of the conductivity's mean over directions, the mean free path is a mean too, and the plasma energy a root mean square.", "Spin–orbit coupling is left out, which may matter with Ta.", "In our tests on 20 superconductors, λ in r²SCAN was typically 1.5 times the value inferred from experiment."], "caution": "Some of these results are doubtful; see the notes after them.", "structure": {"cell": {"a": 3.856, "c": 15.658}, "sites": [["Ta", "4e", 0, 0, 0.1196], ["Ru", "4c", 0, 0.5, 0], ["Ru", "4d", 0, 0.5, 0.25], ["Ru", "4e", 0, 0, 0.3716]], "relaxed_in": "r²SCAN", "starting_structure": "a calculated one from the Alexandria database"}, "values": {"resistivity_300K_microohm_cm": 22, "resistivity_by_axis_300K_microohm_cm": {"a": 20, "c": 26}, "resistivity_rise_300K_percent_per_K": 0.36, "resistivity_77K_microohm_cm": 3.4, "resistivity_of_8nm_wire_along_best_of_three_axes_300K_microohm_cm": 28, "current_weighted_mean_free_path_300K_nm": 4.1, "drude_lifetime_300K_fs": 6.2, "electronic_thermal_conductivity_by_wiedemann_franz_300K_W_per_m_K": 34, "plasma_energy_eV": 6.1, "plasma_energy_by_axis_eV": {"a": 6.4, "c": 5.3}, "root_mean_square_fermi_speed_1e6_m_per_s": 0.46, "states_of_both_spins_at_fermi_level_per_eV_per_atom": 0.96, "electron_phonon_coupling_lambda": 0.74, "transport_electron_phonon_coupling": 0.73, "phonon_energy_below_which_half_of_the_transport_coupling_lies_meV": 17, "phonon_energy_below_which_half_of_the_resistivity_at_77K_lies_meV": 15}, "ground_state": {"method": "r²SCAN", "program": "dft", "energy_above_hull_meV_per_atom": 83, "magnetic_order": "none"}, "notes_on_the_results": {"notes": ["In μΩ cm, the resistivity is 1207 times the transport coupling, λ_tr, over the square of the plasma energy in eV, times 0.96 for how fully 300 K excites the phonons, and times 0.93 for the rest: the current favours the states that scatter least, and the bands change within kT of the Fermi level. The rise with temperature and the value at 77 K are by Ziman's formula, which at 77 K lay 10 to 80% above the full Boltzmann equation in our tests.", "The wire is a square one along a, the best of three directions at right angles, whose walls scatter every electron diffusely. Wires in other directions may differ: in our two tests on cubic metals, they gave up to 7% more in NiAl, and about twice as much in ReO₃.", "The mean free path isn't scaled to the converged plasma energy, and its convergence with the mesh for the Fermi surface wasn't checked. With an eighth of the points on the mesh for the Fermi surface, the resistivity comes out 1% higher, and the wire's differs by 1%. The full mesh's density of states is within 3% of the converged one. The phonons' own mesh wasn't refined. The phonons were calculated directly at none of the wavevectors that would double the primitive cell, so an instability there could be missed.", "The remaining notes are on the crystal's structure and ground state.", "Another structure of this formula, one from the Materials Project in space group Pm-3m, lies 18 meV per atom below the crystal."]}, "run_times": {"this_property": ["r²SCAN single point, 2 runs (8 atoms): 6 s (72 k-points) and 18 s (800 k-points) on 4 vCPUs (Intel Xeon).", "r²SCAN relaxation (8 atoms, 400 k-points, 3 steps): 18 s on 4 vCPUs (Intel Xeon).", "r²SCAN DFPT electron–phonon coupling with its ground state, Boltzmann resistivity and Eliashberg equations (8 atoms, 243 k-points, 9-point q-mesh, 4,608-point fine k- and q-mesh): 23 min on 60 vCPUs (Intel Xeon).", "Together these used 23 vCPU-hours."]}}